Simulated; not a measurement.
{"formula": "BaClF", "space_group": "P4/nmm", "property": "relaxed structure and ground state", "method": {"name": "optB88-vdW", "program": "VASP 6.6.1", "in_general": "The crystal is relaxed with density functional theory in VASP, a plane-wave PAW code, using optB88-vdW, a nonlocal van der Waals functional, with spin. DFT starts from a learned potential's guess (PET-MAD or PET-OMat) where that lies near the starting structure, and from the starting structure too where the guess goes far. A few collinear magnetic orders are tried wherever a moment survives, and the relaxation keeps the starting symmetry unless such an order lowers it. All this is at 0 K, for perfectly ordered crystals, without zero-point energy, spin–orbit coupling or a Hubbard U. VASP gives the energies, forces and stresses, and our own optimiser moves the atoms and the cell, with the stress corrected for the finite cutoff."}, "values": {"volume_Å3_per_atom": 23.21, "density_g_per_cm3": 4.57, "formation_energy_eV_per_atom": -3.588, "band_gap_eV": 5.39, "least_direct_gap_eV": 5.39, "magnetic_order": "none"}, "structure": {"origin_choice": 2, "cell": {"a": 4.383, "c": 7.25}, "sites": [["Ba", "2c", 0.25, 0.25, 0.2056], ["Cl", "2c", 0.25, 0.25, 0.6479], ["F", "2a", 0.75, 0.25, 0]], "relaxed_in": "optB88-vdW", "starting_structure": "a measured one from the Crystallography Open Database", "before_relaxation": {"space_group": "P4/nmm", "origin_choice": 2, "cell": {"a": 4.394, "c": 7.225}, "sites": [["Ba", "2c", 0.25, 0.25, 0.2049], ["Cl", "2c", 0.25, 0.25, 0.6472], ["F", "2a", 0.75, 0.25, 0]]}}, "measured": ["Measured at an unlisted temperature: a = 4.394 Å and c = 7.225 Å (Sauvage, Acta Crystallographica B, 1974; COD 9013891). The relaxed volume is 0.2% smaller. In the measured cell, the relaxed fractional coordinates put every atom within 0.01 Å of its measured place."], "notes_on_the_results": {"notes": ["Relaxed BaClF: space group P4/nmm, 6 atoms in the primitive cell, 23.21 Å³ per atom, 4.57 g/cm³", "Neighbours: Ba has 4 F at 2.65 Å and 5 Cl (1 at 3.21 and 4 at 3.28 Å) [1 more Cl at 4.04 Å]. Cl has 5 Ba (1 at 3.21 and 4 at 3.28 Å). F has 4 Ba at 2.65 Å.", "Formation energy: −3.588 eV per atom, from bcc Ba (space group Im-3m), Cl₂ molecules and F₂ molecules.", "Magnetism: no moments survive from a start with parallel spins.", "Band gap (optB88-vdW): 5.39 eV, direct, at Γ."]}, "run_times": {"this_calculation": ["VASP, optB88-vdW single point, 2 runs (6 atoms): 30 s (36 k-points, spin-polarised, light settings) and 38 s (150 k-points) on 16 vCPUs (AMD EPYC).", "The learned potential PET-OMat, finite-difference Hessian to precondition DFT's relaxation (6 atoms): 10 s on 4 vCPUs (AMD EPYC).", "VASP, optB88-vdW relaxation (6 atoms, 36 k-points, 3 steps): 56 s on 16 vCPUs (AMD EPYC).", "VASP, optB88-vdW single point with band energies (6 atoms, 64 k-points, bands at 66 k-points): 60 s on 16 vCPUs (AMD EPYC).", "Together these used 50 vCPU-minutes."]}}